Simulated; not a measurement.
{"formula": "Nb2SnC", "space_group": "P6_3/mmc", "property": "relaxed structure and ground state", "method": {"name": "SCAN", "program": "VASP 6.6.1", "in_general": "The crystal is relaxed with density functional theory in VASP, a plane-wave PAW code, using SCAN, a meta-GGA functional, with spin. DFT starts from a learned potential's guess (PET-MAD or PET-OMat) where that lies near the starting structure, and from the starting structure too where the guess goes far. A few collinear magnetic orders are tried wherever a moment survives, and the relaxation keeps the starting symmetry unless such an order lowers it. All this is at 0 K, for perfectly ordered crystals, without zero-point energy, spin–orbit coupling, a Hubbard U or long-range dispersion forces. VASP gives the energies, forces and stresses, and our own optimiser moves the atoms and the cell, with the stress corrected for the finite cutoff."}, "values": {"volume_Å3_per_atom": 15.78, "density_g_per_cm3": 8.33, "formation_energy_eV_per_atom": -0.498, "band_gap_eV": 0.0, "magnetic_order": "none"}, "structure": {"cell": {"a": 3.266, "c": 13.663}, "sites": [["Nb", "4f", "1/3", "2/3", 0.5828], ["Sn", "2c", "1/3", "2/3", 0.25], ["C", "2a", 0, 0, 0]], "relaxed_in": "SCAN", "starting_structure": "a calculated one from the Materials Project", "before_relaxation": {"space_group": "P6_3/mmc", "cell": {"a": 3.283, "c": 13.769}, "sites": [["Nb", "4f", "1/3", "2/3", 0.5833], ["Sn", "2c", "1/3", "2/3", 0.25], ["C", "2a", 0, 0, 0]]}}, "notes_on_the_results": {"notes": ["Relaxed Nb₂SnC: space group P6_3/mmc, 8 atoms in the primitive cell, 15.78 Å³ per atom, 8.33 g/cm³", "Neighbours: Nb has 3 C at 2.20 Å, 9 Nb (3 at 2.95 and 6 at 3.27 Å) and 3 Sn at 2.96 Å. Sn has 6 Nb at 2.96 Å and 6 Sn at 3.27 Å [anticuboctahedron]. C has 6 Nb at 2.20 Å [CNb₆ octahedron, angles 84 to 96°].", "Formation energy: −0.498 eV per atom, from bcc Nb (space group Im-3m), grey Sn (space group Fd-3m) and graphite (space group P6_3/mmc).", "Magnetism: no moments. No lower state came from starting with parallel spins.", "Band gap (SCAN): none, so it is a metal. The density of states at the Fermi level, averaged over about 0.1 eV, is 0.39 per eV per atom."]}, "run_times": {"this_calculation": ["VASP, SCAN single point, 4 runs (8 atoms): from 3.7 min (300 k-points, light settings) to 91 min (300 k-points, spin-polarised, light settings) on 4 vCPUs (Intel Xeon), summing to 2.5 h.", "The learned potential PET-OMat, finite-difference Hessian to precondition DFT's relaxation, 2 runs (8 atoms): 10 to 13 s each on 4 vCPUs.", "VASP, SCAN relaxation, 2 runs (8 atoms, 3 steps): 3.2 min (243 k-points) and 6.8 min (432 k-points) on 16 vCPUs.", "VASP, SCAN single point with band energies (8 atoms, 432 k-points, bands at 96 k-points): 5.2 min on 16 vCPUs (AMD EPYC).", "Together these used 14 vCPU-hours."]}}